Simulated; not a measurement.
{"material": "amorphous Zr₀.₉Hf₀.₁O₂ on 4H-SiC", "family": "amorphous insulators on GaN and silicon carbide", "design": {"channel": "4H-SiC", "host": "Zr", "guest": "Hf", "share": 0.1, "nitrogen": 0}, "what": "one periodic stack of amorphous Zr₀.₉Hf₀.₁O₂ and 4H-SiC(0001), with two interfaces", "formula": "Hf3Zr28C120H24O74Si120", "method": "Quenched from the melt with the learned potential PET-MAD, and partly relaxed in r²SCAN with the channel's inner planes held. The barriers use this stack's line-up, HSE06 edges for the channel, and dielectric-dependent PBE0 edges for the vibrating glass. The channel is two mirrored halves, whose backs are capped with hydrogen and face each other across a gap.", "check_against_measurements": {"summary": "Barriers for holes were compared with 18 photoemission values from three groups, mostly of simple oxides on GaN. A change of insulator within one group's values was 0.63 eV off, against 1.03 eV for predicting no change, but among the metal oxides alone it was hardly better than predicting no change. Barriers for electrons failed the same check (1.6 eV off, no better than no change), and oxynitrides, the interface's own dipole and the other properties are unchecked.", "properties": {"barrier for holes": {"bar": "missed, with an error in a change of 0.63 eV, where 0.5 was allowed and predicting no change gives 1.03", "least_change_taken_as_resolved": "0.65 eV"}}, "failed": {"barrier for electrons": "an error in a change of 1.63 eV, against a bar of 0.50 and 1.60 for predicting no change"}}, "known_limit": "Against 12 measured cases on GaN and SiC, ten of this method's conduction edges were within about 0.8 eV, as often high as low. MgO's was about 3 eV too low, and that of an oxide of Al and Ti 1.5 eV too high. So a change in the barrier for electrons between insulators was no better than predicting none.", "caveats": ["By our own rule, a cell is partly crystallised if its cations' strongest Bragg peak is over half a perfect crystal's. Glassy ones have 0.15 to 0.4 of it, and some lie between.", "The hybrid's gaps of these glasses can miss those of real films by about 2 eV either way. Silica's is 9.9 eV against a measured 8.9 (Afanas'ev and Stesmans, 2000), and MgO's barriers on GaN are 2.3 eV for holes and 0.1 for electrons, against a measured 1.2 and 2.8 (Supardan and colleagues, 2019)."], "quench_ps": 13.8, "partly_crystallised": false, "strongest_bragg_peak_of_the_cations": 0.371, "barriers_ev": {"electrons": 0.198, "holes": 2.241}, "r2scan_gap_at_one_k_point_ev": 2.503, "largest_force_left_ev_angstrom": 0.046, "structure_from_learned_potential": {"lattice_angstrom": [[9.228, 5.328, 0.0], [-9.228, 5.328, 0.0], [0.0, 0.0, 43.526]], "sites_fractional": [["Si", 0.0007, 0.4995, 0.629], ["Si", 0.1671, 0.8329, 0.6296], ["Si", 0.9951, 0.9969, 0.6294], ["Si", 0.1694, 0.3322, 0.6321], ["Si", 0.3331, 0.6677, 0.6304], ["Si", 0.3306, 0.1648, 0.6301], ["Si", 0.4996, 0.4979, 0.6308], ["Si", 0.6645, 0.8309, 0.6278], ["Si", 0.5, 0.9981, 0.6289], ["Si", 0.6678, 0.3298, 0.6298], ["Si", 0.8307, 0.6642, 0.6305], ["Si", 0.8335, 0.1652, 0.6288], ["C", 0.1669, 0.6673, 0.6153], ["C", 0.3329, 0.9996, 0.6155], ["C", 0.1643, 0.1643, 0.6157], ["C", 0.3335, 0.5001, 0.6164], ["C", 0.4983, 0.832, 0.6146], ["C", 0.4995, 0.3305, 0.6162], ["C", 0.6656, 0.6633, 0.6152], ["C", 0.8321, 0.9985, 0.6144], ["C", 0.666, 0.1646, 0.6147], ["C", 0.8321, 0.4988, 0.6153], ["C", 0.9987, 0.8308, 0.6159], ["C", 0.0027, 0.3326, 0.6161], ["Si", 0.1668, 0.6669, 0.5719], ["Si", 0.3331, 0.0001, 0.5719], ["Si", 0.1662, 0.1665, 0.5722], ["Si", 0.3332, 0.5, 0.5726], ["Si", 0.4994, 0.8329, 0.5716], ["Si", 0.4998, 0.3328, 0.5723], ["Si", 0.6663, 0.6655, 0.5719], ["Si", 0.8334, 1.0, 0.5714], ["Si", 0.6664, 0.1664, 0.5716], ["Si", 0.8328, 0.4999, 0.572], ["Si", 0.9997, 0.8326, 0.5721], ["Si", 0.0011, 0.3333, 0.5723], ["C", 0.1667, 0.5, 0.5574], ["C", 0.3333, 0.8333, 0.5574], ["C", 0.1667, 1.0, 0.5574], ["C", 0.3333, 0.3333, 0.5574], ["C", 0.5, 0.6667, 0.5574], ["C", 0.5, 0.1667, 0.5574], ["C", 0.6667, 0.5, 0.5574], ["C", 0.8333, 0.8333, 0.5574], ["C", 0.6667, 1.0, 0.5574], ["C", 0.8333, 0.3333, 0.5574], ["C", 0.0, 0.6667, 0.5574], ["C", 0.0, 0.1667, 0.5574], ["Si", 0.1667, 0.5, 0.5139], ["Si", 0.3333, 0.8333, 0.5139], ["Si", 0.1667, 1.0, 0.5139], ["Si", 0.3333, 0.3333, 0.5139], ["Si", 0.5, 0.6667, 0.5139], ["Si", 0.5, 0.1667, 0.5139], ["Si", 0.6667, 0.5, 0.5139], ["Si", 0.8333, 0.8333, 0.5139], ["Si", 0.6667, 1.0, 0.5139], ["Si", 0.8333, 0.3333, 0.5139], ["Si", 0.0, 0.6667, 0.5139], ["Si", 0.0, 0.1667, 0.5139], ["C", 0.1667, 0.6667, 0.4994], ["C", 0.3333, 0.0, 0.4994], ["C", 0.1667, 0.1667, 0.4994], ["C", 0.3333, 0.5, 0.4994], ["C", 0.5, 0.8333, 0.4994], ["C", 0.5, 0.3333, 0.4994], ["C", 0.6667, 0.6667, 0.4994], ["C", 0.8333, 0.0, 0.4994], ["C", 0.6667, 0.1667, 0.4994], ["C", 0.8333, 0.5, 0.4994], ["C", 0.0, 0.8333, 0.4994], ["C", 0.0, 0.3333, 0.4994], ["Si", 0.1667, 0.6667, 0.456], ["Si", 0.3333, 0.0, 0.456], ["Si", 0.1667, 0.1667, 0.456], ["Si", 0.3333, 0.5, 0.456], ["Si", 0.5, 0.8333, 0.456], ["Si", 0.5, 0.3333, 0.456], ["Si", 0.6667, 0.6667, 0.456], ["Si", 0.8333, 0.0, 0.456], ["Si", 0.6667, 0.1667, 0.456], ["Si", 0.8333, 0.5, 0.456], ["Si", 0.0, 0.8333, 0.456], ["Si", 0.0, 0.3333, 0.456], ["C", 1.0, 0.5, 0.4417], ["C", 0.1667, 0.8333, 0.4417], ["C", 0.0, 0.0, 0.4417], ["C", 0.1667, 0.3333, 0.4417], ["C", 0.3333, 0.6667, 0.4417], ["C", 0.3333, 0.1667, 0.4417], ["C", 0.5, 0.5, 0.4417], ["C", 0.6667, 0.8333, 0.4417], ["C", 0.5, 1.0, 0.4417], ["C", 0.6667, 0.3333, 0.4417], ["C", 0.8333, 0.6667, 0.4417], ["C", 0.8333, 0.1667, 0.4417], ["Si", 1.0, 0.5, 0.3982], ["Si", 0.1667, 0.8333, 0.3982], ["Si", 0.0, 0.0, 0.3982], ["Si", 0.1667, 0.3333, 0.3982], ["Si", 0.3333, 0.6667, 0.3982], ["Si", 0.3333, 0.1667, 0.3982], ["Si", 0.5, 0.5, 0.3982], ["Si", 0.6667, 0.8333, 0.3982], ["Si", 0.5, 1.0, 0.3982], ["Si", 0.6667, 0.3333, 0.3982], ["Si", 0.8333, 0.6667, 0.3982], ["Si", 0.8333, 0.1667, 0.3982], ["C", 0.1667, 0.6667, 0.3837], ["C", 0.3333, 0.0, 0.3837], ["C", 0.1667, 0.1667, 0.3837], ["C", 0.3333, 0.5, 0.3837], ["C", 0.5, 0.8333, 0.3837], ["C", 0.5, 0.3333, 0.3837], ["C", 0.6667, 0.6667, 0.3837], ["C", 0.8333, 0.0, 0.3837], ["C", 0.6667, 0.1667, 0.3837], ["C", 0.8333, 0.5, 0.3837], ["C", 0.0, 0.8333, 0.3837], ["C", 0.0, 0.3333, 0.3837], ["H", 0.1667, 0.6667, 0.3591], ["H", 0.3333, 0.0, 0.3591], ["H", 0.1667, 0.1667, 0.3591], ["H", 0.3333, 0.5, 0.3591], ["H", 0.5, 0.8333, 0.3591], ["H", 0.5, 0.3333, 0.3591], ["H", 0.6667, 0.6667, 0.3591], ["H", 0.8333, 0.0, 0.3591], ["H", 0.6667, 0.1667, 0.3591], ["H", 0.8333, 0.5, 0.3591], ["H", 0.0, 0.8333, 0.3591], ["H", 0.0, 0.3333, 0.3591], ["Si", 0.0017, 0.505, 0.9999], ["Si", 0.1698, 0.8414, 0.9993], ["Si", 0.9994, 0.0015, 0.9991], ["Si", 0.1634, 0.3362, 0.999], ["Si", 0.3341, 0.6757, 0.0012], ["Si", 0.3355, 0.1731, 0.9988], ["Si", 0.4973, 0.5041, 0.0007], ["Si", 0.6683, 0.8353, 0.9983], ["Si", 0.501, 0.0073, 0.9986], ["Si", 0.667, 0.3407, 0.9998], ["Si", 0.8374, 0.6705, 0.0014], ["Si", 0.8346, 0.1736, 0.9981], ["C", 0.1665, 0.6728, 0.0143], ["C", 0.3354, 0.0071, 0.0143], ["C", 0.1666, 0.1703, 0.0128], ["C", 0.3304, 0.5034, 0.0141], ["C", 0.5042, 0.8404, 0.0135], ["C", 0.4992, 0.3381, 0.0144], ["C", 0.6666, 0.669, 0.0141], ["C", 0.8333, 0.0042, 0.0128], ["C", 0.6684, 0.1728, 0.0132], ["C", 0.8348, 0.503, 0.0147], ["C", 0.0025, 0.8388, 0.0147], ["C", 0.0003, 0.3369, 0.0141], ["Si", 0.1664, 0.6679, 0.0577], ["Si", 0.3337, 0.0014, 0.0575], ["Si", 0.1666, 0.1671, 0.0572], ["Si", 0.3324, 0.5001, 0.0578], ["Si", 0.5013, 0.8351, 0.0573], ["Si", 0.4997, 0.3337, 0.0578], ["Si", 0.6664, 0.6671, 0.0577], ["Si", 0.8331, 0.0007, 0.057], ["Si", 0.667, 0.1676, 0.0571], ["Si", 0.8336, 0.5001, 0.0579], ["Si", 0.0009, 0.8347, 0.0579], ["Si", 0.0, 0.3337, 0.0576], ["C", 0.1667, 0.5, 0.0722], ["C", 0.3333, 0.8333, 0.0722], ["C", 0.1667, 1.0, 0.0722], ["C", 0.3333, 0.3333, 0.0722], ["C", 0.5, 0.6667, 0.0722], ["C", 0.5, 0.1667, 0.0722], ["C", 0.6667, 0.5, 0.0722], ["C", 0.8333, 0.8333, 0.0722], ["C", 0.6667, 1.0, 0.0722], ["C", 0.8333, 0.3333, 0.0722], ["C", 0.0, 0.6667, 0.0722], ["C", 0.0, 0.1667, 0.0722], ["Si", 0.1667, 0.5, 0.1157], ["Si", 0.3333, 0.8333, 0.1157], ["Si", 0.1667, 1.0, 0.1157], ["Si", 0.3333, 0.3333, 0.1157], ["Si", 0.5, 0.6667, 0.1157], ["Si", 0.5, 0.1667, 0.1157], ["Si", 0.6667, 0.5, 0.1157], ["Si", 0.8333, 0.8333, 0.1157], ["Si", 0.6667, 1.0, 0.1157], ["Si", 0.8333, 0.3333, 0.1157], ["Si", 0.0, 0.6667, 0.1157], ["Si", 0.0, 0.1667, 0.1157], ["C", 0.1667, 0.6667, 0.1302], ["C", 0.3333, 0.0, 0.1302], ["C", 0.1667, 0.1667, 0.1302], ["C", 0.3333, 0.5, 0.1302], ["C", 0.5, 0.8333, 0.1302], ["C", 0.5, 0.3333, 0.1302], ["C", 0.6667, 0.6667, 0.1302], ["C", 0.8333, 0.0, 0.1302], ["C", 0.6667, 0.1667, 0.1302], ["C", 0.8333, 0.5, 0.1302], ["C", 0.0, 0.8333, 0.1302], ["C", 0.0, 0.3333, 0.1302], ["Si", 0.1667, 0.6667, 0.1736], ["Si", 0.3333, 0.0, 0.1736], ["Si", 0.1667, 0.1667, 0.1736], ["Si", 0.3333, 0.5, 0.1736], ["Si", 0.5, 0.8333, 0.1736], ["Si", 0.5, 0.3333, 0.1736], ["Si", 0.6667, 0.6667, 0.1736], ["Si", 0.8333, 0.0, 0.1736], ["Si", 0.6667, 0.1667, 0.1736], ["Si", 0.8333, 0.5, 0.1736], ["Si", 0.0, 0.8333, 0.1736], ["Si", 0.0, 0.3333, 0.1736], ["C", 1.0, 0.5, 0.1879], ["C", 0.1667, 0.8333, 0.1879], ["C", 0.0, 0.0, 0.1879], ["C", 0.1667, 0.3333, 0.1879], ["C", 0.3333, 0.6667, 0.1879], ["C", 0.3333, 0.1667, 0.1879], ["C", 0.5, 0.5, 0.1879], ["C", 0.6667, 0.8333, 0.1879], ["C", 0.5, 1.0, 0.1879], ["C", 0.6667, 0.3333, 0.1879], ["C", 0.8333, 0.6667, 0.1879], ["C", 0.8333, 0.1667, 0.1879], ["Si", 1.0, 0.5, 0.2314], ["Si", 0.1667, 0.8333, 0.2314], ["Si", 0.0, 0.0, 0.2314], ["Si", 0.1667, 0.3333, 0.2314], ["Si", 0.3333, 0.6667, 0.2314], ["Si", 0.3333, 0.1667, 0.2314], ["Si", 0.5, 0.5, 0.2314], ["Si", 0.6667, 0.8333, 0.2314], ["Si", 0.5, 1.0, 0.2314], ["Si", 0.6667, 0.3333, 0.2314], ["Si", 0.8333, 0.6667, 0.2314], ["Si", 0.8333, 0.1667, 0.2314], ["C", 0.1667, 0.6667, 0.2459], ["C", 0.3333, 0.0, 0.2459], ["C", 0.1667, 0.1667, 0.2459], ["C", 0.3333, 0.5, 0.2459], ["C", 0.5, 0.8333, 0.2459], ["C", 0.5, 0.3333, 0.2459], ["C", 0.6667, 0.6667, 0.2459], ["C", 0.8333, 0.0, 0.2459], ["C", 0.6667, 0.1667, 0.2459], ["C", 0.8333, 0.5, 0.2459], ["C", 0.0, 0.8333, 0.2459], ["C", 0.0, 0.3333, 0.2459], ["H", 0.1667, 0.6667, 0.2705], ["H", 0.3333, 0.0, 0.2705], ["H", 0.1667, 0.1667, 0.2705], ["H", 0.3333, 0.5, 0.2705], ["H", 0.5, 0.8333, 0.2705], ["H", 0.5, 0.3333, 0.2705], ["H", 0.6667, 0.6667, 0.2705], ["H", 0.8333, 0.0, 0.2705], ["H", 0.6667, 0.1667, 0.2705], ["H", 0.8333, 0.5, 0.2705], ["H", 0.0, 0.8333, 0.2705], ["H", 0.0, 0.3333, 0.2705], ["O", 0.1589, 0.336, 0.9598], ["Zr", 0.8484, 0.499, 0.6941], ["O", 0.8538, 0.7312, 0.8462], ["O", 0.9943, 0.224, 0.9002], ["O", 0.4204, 0.942, 0.7811], ["O", 0.291, 0.2826, 0.8454], ["O", 0.7348, 0.9874, 0.7178], ["Zr", 0.1553, 0.5174, 0.7496], ["O", 0.4987, 0.996, 0.6671], ["O", 0.6601, 0.4076, 0.853], ["O", 0.8258, 0.66, 0.669], ["O", 0.4901, 0.9172, 0.8355], ["O", 0.0412, 0.3306, 0.7788], ["O", 0.659, 0.0398, 0.8903], ["Zr", 0.3289, 0.8209, 0.6995], ["O", 0.9913, 0.7063, 0.9033], ["O", 0.7916, 0.2028, 0.8433], ["Zr", 0.8119, 0.7899, 0.9339], ["Zr", 0.9606, 0.4241, 0.8144], ["O", 0.6055, 0.7142, 0.7306], ["O", 0.4787, 0.4983, 0.9621], ["O", 0.6817, 0.5782, 0.9111], ["Zr", 0.8188, 0.5738, 0.8771], ["O", 0.9832, 0.9819, 0.6674], ["O", 0.4996, 0.2206, 0.7806], ["Hf", 0.8541, 0.0638, 0.8693], ["O", 0.1525, 0.5164, 0.907], ["O", 0.5061, 0.5471, 0.8428], ["O", 0.691, 0.858, 0.8531], ["O", 0.8513, 0.6814, 0.9644], ["O", 0.1796, 0.8482, 0.6684], ["O", 0.4472, 0.6435, 0.8989], ["O", 0.171, 0.8354, 0.8454], ["O", 0.1503, 0.8445, 0.787], ["Zr", 0.3071, 0.4663, 0.8659], ["Zr", 0.571, 0.8769, 0.7523], ["O", 0.4953, 0.9933, 0.7239], ["O", 0.7994, 0.5924, 0.731], ["O", 0.3434, 0.7126, 0.7371], ["O", 0.9812, 0.5474, 0.8519], ["Hf", 0.6385, 0.2151, 0.8748], ["O", 0.5199, 0.4062, 0.7319], ["O", 0.9134, 0.5528, 0.7815], ["O", 0.3436, 0.8582, 0.9], ["Zr", 0.0357, 0.8953, 0.8218], ["Zr", 0.1397, 0.9898, 0.6963], ["O", 0.1855, 0.0868, 0.7941], ["Zr", 0.9416, 0.3529, 0.9295], ["Zr", 0.4752, 0.53, 0.7589], ["O", 0.3388, 0.3833, 0.7905], ["Zr", 0.3219, 0.5322, 0.9356], ["O", 0.302, 0.6655, 0.8532], ["O", 0.2861, 0.4431, 0.7309], ["O", 0.9978, 0.506, 0.6662], ["O", 0.495, 0.4838, 0.6682], ["Zr", 0.6049, 0.1016, 0.806], ["O", 0.3361, 0.6795, 0.9639], ["O", 0.2006, 0.8813, 0.7286], ["Zr", 0.6769, 0.1292, 0.6971], ["O", 0.7025, 0.0161, 0.7823], ["O", 0.0434, 0.5873, 0.7251], ["O", 0.3162, 0.3594, 0.9081], ["O", 0.6573, 0.3573, 0.9624], ["O", 0.0004, 0.4993, 0.9624], ["O", 0.1138, 0.3802, 0.8389], ["O", 0.9607, 0.8815, 0.724], ["O", 0.7616, 0.3031, 0.7928], ["O", 0.3168, 0.1615, 0.6684], ["O", 0.8799, 0.8032, 0.7891], ["O", 0.1954, 0.0404, 0.9079], ["Zr", 0.5318, 0.3756, 0.932], ["O", 0.9022, 0.9555, 0.9027], ["O", 0.3409, 0.1846, 0.9601], ["O", 0.4917, 0.0147, 0.9615], ["O", 0.2605, 0.1502, 0.7266], ["O", 0.1899, 0.3297, 0.6693], ["Zr", 0.6783, 0.7147, 0.8193], ["O", 0.3321, 0.6874, 0.6677], ["Zr", 0.3337, 0.9972, 0.9326], ["Zr", 0.1388, 0.2492, 0.8081], ["O", 0.6829, 0.3251, 0.6678], ["O", 0.1799, 0.599, 0.7926], ["O", 0.4965, 0.1988, 0.9076], ["O", 0.9947, 0.9953, 0.9608], ["O", 0.6805, 0.8235, 0.9603], ["Zr", 0.1089, 0.1409, 0.9251], ["O", 0.6249, 0.5142, 0.7912], ["O", 0.5376, 0.7182, 0.7874], ["O", 0.6646, 0.8248, 0.6647], ["O", 0.8031, 0.3763, 0.9009], ["Zr", 0.9865, 0.7342, 0.7542], ["O", 0.9877, 0.0581, 0.8351], ["O", 0.4922, 0.1593, 0.8392], ["O", 0.7534, 0.3148, 0.7239], ["Hf", 0.3498, 0.3441, 0.698], ["Zr", 0.48, 0.3401, 0.8237], ["Zr", 0.7022, 0.4084, 0.7617], ["O", 0.8243, 0.1599, 0.666], ["Zr", 0.7677, 0.8207, 0.7014], ["O", 0.8451, 0.1922, 0.9604], ["Zr", 0.1484, 0.6903, 0.8836], ["Zr", 0.3063, 0.0481, 0.7638], ["O", 0.1836, 0.8597, 0.9621], ["Zr", 0.2894, 0.7912, 0.8151], ["Zr", 0.5041, 0.8341, 0.8762]]}, "structure_after_r2scan": {"lattice_angstrom": [[9.228, 5.328, 0.0], [-9.228, 5.328, 0.0], [0.0, 0.0, 43.526]], "sites_fractional": [["Si", 0.0006, 0.4983, 0.6291], ["Si", 0.1674, 0.8319, 0.6295], ["Si", 0.9952, 0.9959, 0.6295], ["Si", 0.1695, 0.3312, 0.6321], ["Si", 0.3331, 0.6663, 0.6303], ["Si", 0.3304, 0.1635, 0.6299], ["Si", 0.4996, 0.497, 0.6308], ["Si", 0.6646, 0.8299, 0.628], ["Si", 0.4999, 0.9969, 0.629], ["Si", 0.6671, 0.3286, 0.6298], ["Si", 0.8309, 0.6633, 0.6304], ["Si", 0.8336, 0.164, 0.6291], ["C", 0.1667, 0.6659, 0.6154], ["C", 0.3332, 0.9987, 0.6156], ["C", 0.1641, 0.1633, 0.6158], ["C", 0.3335, 0.4991, 0.6165], ["C", 0.4986, 0.8311, 0.6147], ["C", 0.4993, 0.3297, 0.6163], ["C", 0.6656, 0.6627, 0.6154], ["C", 0.8321, 0.9976, 0.6146], ["C", 0.6661, 0.1636, 0.6149], ["C", 0.8321, 0.4978, 0.6154], ["C", 0.999, 0.8301, 0.616], ["C", 0.0025, 0.3316, 0.6163], ["Si", 0.1667, 0.6667, 0.5719], ["Si", 0.3333, 0.9999, 0.5719], ["Si", 0.166, 0.1662, 0.5722], ["Si", 0.3332, 0.4999, 0.5725], ["Si", 0.4995, 0.8328, 0.5716], ["Si", 0.4998, 0.3326, 0.5723], ["Si", 0.6662, 0.6653, 0.5719], ["Si", 0.8334, 0.9998, 0.5716], ["Si", 0.6663, 0.166, 0.5717], ["Si", 0.8327, 0.4997, 0.572], ["Si", 0.9997, 0.8324, 0.5721], ["Si", 0.001, 0.333, 0.5723], ["C", 0.1667, 0.5, 0.5574], ["C", 0.3333, 0.8333, 0.5574], ["C", 0.1667, 1.0, 0.5574], ["C", 0.3333, 0.3333, 0.5574], ["C", 0.5, 0.6667, 0.5574], ["C", 0.5, 0.1667, 0.5574], ["C", 0.6667, 0.5, 0.5574], ["C", 0.8333, 0.8333, 0.5574], ["C", 0.6667, 1.0, 0.5574], ["C", 0.8333, 0.3333, 0.5574], ["C", 0.0, 0.6667, 0.5574], ["C", 0.0, 0.1667, 0.5574], ["Si", 0.1667, 0.5, 0.5139], ["Si", 0.3333, 0.8333, 0.5139], ["Si", 0.1667, 1.0, 0.5139], ["Si", 0.3333, 0.3333, 0.5139], ["Si", 0.5, 0.6667, 0.5139], ["Si", 0.5, 0.1667, 0.5139], ["Si", 0.6667, 0.5, 0.5139], ["Si", 0.8333, 0.8333, 0.5139], ["Si", 0.6667, 1.0, 0.5139], ["Si", 0.8333, 0.3333, 0.5139], ["Si", 0.0, 0.6667, 0.5139], ["Si", 0.0, 0.1667, 0.5139], ["C", 0.1667, 0.6667, 0.4994], ["C", 0.3333, 0.0, 0.4994], ["C", 0.1667, 0.1667, 0.4994], ["C", 0.3333, 0.5, 0.4994], ["C", 0.5, 0.8333, 0.4994], ["C", 0.5, 0.3333, 0.4994], ["C", 0.6667, 0.6667, 0.4994], ["C", 0.8333, 0.0, 0.4994], ["C", 0.6667, 0.1667, 0.4994], ["C", 0.8333, 0.5, 0.4994], ["C", 0.0, 0.8333, 0.4994], ["C", 0.0, 0.3333, 0.4994], ["Si", 0.1667, 0.6667, 0.456], ["Si", 0.3333, 0.0, 0.456], ["Si", 0.1667, 0.1667, 0.456], ["Si", 0.3333, 0.5, 0.456], ["Si", 0.5, 0.8333, 0.456], ["Si", 0.5, 0.3333, 0.456], ["Si", 0.6667, 0.6667, 0.456], ["Si", 0.8333, 0.0, 0.456], ["Si", 0.6667, 0.1667, 0.456], ["Si", 0.8333, 0.5, 0.456], ["Si", 0.0, 0.8333, 0.456], ["Si", 0.0, 0.3333, 0.456], ["C", 1.0, 0.5, 0.4417], ["C", 0.1667, 0.8333, 0.4417], ["C", 0.0, 0.0, 0.4417], ["C", 0.1667, 0.3333, 0.4417], ["C", 0.3333, 0.6667, 0.4417], ["C", 0.3333, 0.1667, 0.4417], ["C", 0.5, 0.5, 0.4417], ["C", 0.6667, 0.8333, 0.4417], ["C", 0.5, 1.0, 0.4417], ["C", 0.6667, 0.3333, 0.4417], ["C", 0.8333, 0.6667, 0.4417], ["C", 0.8333, 0.1667, 0.4417], ["Si", 1.0, 0.5, 0.3982], ["Si", 0.1667, 0.8333, 0.3982], ["Si", 0.0, 0.0, 0.3982], ["Si", 0.1667, 0.3333, 0.3982], ["Si", 0.3333, 0.6667, 0.3982], ["Si", 0.3333, 0.1667, 0.3982], ["Si", 0.5, 0.5, 0.3982], ["Si", 0.6667, 0.8333, 0.3982], ["Si", 0.5, 1.0, 0.3982], ["Si", 0.6667, 0.3333, 0.3982], ["Si", 0.8333, 0.6667, 0.3982], ["Si", 0.8333, 0.1667, 0.3982], ["C", 0.1667, 0.6667, 0.3837], ["C", 0.3333, 0.0, 0.3837], ["C", 0.1667, 0.1667, 0.3837], ["C", 0.3333, 0.5, 0.3837], ["C", 0.5, 0.8333, 0.3837], ["C", 0.5, 0.3333, 0.3837], ["C", 0.6667, 0.6667, 0.3837], ["C", 0.8333, 0.0, 0.3837], ["C", 0.6667, 0.1667, 0.3837], ["C", 0.8333, 0.5, 0.3837], ["C", 0.0, 0.8333, 0.3837], ["C", 0.0, 0.3333, 0.3837], ["H", 0.1667, 0.6667, 0.3591], ["H", 0.3333, 0.0, 0.3591], ["H", 0.1667, 0.1667, 0.3591], ["H", 0.3333, 0.5, 0.3591], ["H", 0.5, 0.8333, 0.3591], ["H", 0.5, 0.3333, 0.3591], ["H", 0.6667, 0.6667, 0.3591], ["H", 0.8333, 0.0, 0.3591], ["H", 0.6667, 0.1667, 0.3591], ["H", 0.8333, 0.5, 0.3591], ["H", 0.0, 0.8333, 0.3591], ["H", 0.0, 0.3333, 0.3591], ["Si", 0.0007, 0.5021, 0.9998], ["Si", 0.169, 0.8384, 0.9995], ["Si", 0.9985, 0.9991, 0.9993], ["Si", 0.1628, 0.3337, 0.9992], ["Si", 0.3334, 0.6724, 0.0012], ["Si", 0.3342, 0.1697, 0.9989], ["Si", 0.4973, 0.5013, 0.0008], ["Si", 0.6673, 0.8328, 0.9988], ["Si", 0.5003, 0.0044, 0.999], ["Si", 0.6661, 0.338, 0.0001], ["Si", 0.837, 0.6684, 0.0016], ["Si", 0.8336, 0.1709, 0.9985], ["C", 0.1659, 0.67, 0.0143], ["C", 0.3346, 0.0045, 0.0144], ["C", 0.1659, 0.168, 0.0128], ["C", 0.3305, 0.5012, 0.0141], ["C", 0.503, 0.8375, 0.0136], ["C", 0.4983, 0.3353, 0.0144], ["C", 0.6662, 0.6667, 0.0142], ["C", 0.8327, 0.002, 0.0129], ["C", 0.6675, 0.1704, 0.0134], ["C", 0.8342, 0.5009, 0.0147], ["C", 0.002, 0.8367, 0.0148], ["C", 0.9998, 0.3347, 0.0143], ["Si", 0.1662, 0.6673, 0.0577], ["Si", 0.3336, 0.001, 0.0575], ["Si", 0.1664, 0.1666, 0.0572], ["Si", 0.3323, 0.4996, 0.0578], ["Si", 0.501, 0.8345, 0.0574], ["Si", 0.4994, 0.3332, 0.0578], ["Si", 0.6663, 0.6665, 0.0577], ["Si", 0.8329, 0.0003, 0.0571], ["Si", 0.6669, 0.1673, 0.0572], ["Si", 0.8335, 0.4997, 0.0579], ["Si", 0.0008, 0.8343, 0.0578], ["Si", 0.9999, 0.3333, 0.0576], ["C", 0.1667, 0.5, 0.0722], ["C", 0.3333, 0.8333, 0.0722], ["C", 0.1667, 1.0, 0.0722], ["C", 0.3333, 0.3333, 0.0722], ["C", 0.5, 0.6667, 0.0722], ["C", 0.5, 0.1667, 0.0722], ["C", 0.6667, 0.5, 0.0722], ["C", 0.8333, 0.8333, 0.0722], ["C", 0.6667, 1.0, 0.0722], ["C", 0.8333, 0.3333, 0.0722], ["C", 0.0, 0.6667, 0.0722], ["C", 0.0, 0.1667, 0.0722], ["Si", 0.1667, 0.5, 0.1157], ["Si", 0.3333, 0.8333, 0.1157], ["Si", 0.1667, 1.0, 0.1157], ["Si", 0.3333, 0.3333, 0.1157], ["Si", 0.5, 0.6667, 0.1157], ["Si", 0.5, 0.1667, 0.1157], ["Si", 0.6667, 0.5, 0.1157], ["Si", 0.8333, 0.8333, 0.1157], ["Si", 0.6667, 1.0, 0.1157], ["Si", 0.8333, 0.3333, 0.1157], ["Si", 0.0, 0.6667, 0.1157], ["Si", 0.0, 0.1667, 0.1157], ["C", 0.1667, 0.6667, 0.1302], ["C", 0.3333, 0.0, 0.1302], ["C", 0.1667, 0.1667, 0.1302], ["C", 0.3333, 0.5, 0.1302], ["C", 0.5, 0.8333, 0.1302], ["C", 0.5, 0.3333, 0.1302], ["C", 0.6667, 0.6667, 0.1302], ["C", 0.8333, 0.0, 0.1302], ["C", 0.6667, 0.1667, 0.1302], ["C", 0.8333, 0.5, 0.1302], ["C", 0.0, 0.8333, 0.1302], ["C", 0.0, 0.3333, 0.1302], ["Si", 0.1667, 0.6667, 0.1736], ["Si", 0.3333, 0.0, 0.1736], ["Si", 0.1667, 0.1667, 0.1736], ["Si", 0.3333, 0.5, 0.1736], ["Si", 0.5, 0.8333, 0.1736], ["Si", 0.5, 0.3333, 0.1736], ["Si", 0.6667, 0.6667, 0.1736], ["Si", 0.8333, 0.0, 0.1736], ["Si", 0.6667, 0.1667, 0.1736], ["Si", 0.8333, 0.5, 0.1736], ["Si", 0.0, 0.8333, 0.1736], ["Si", 0.0, 0.3333, 0.1736], ["C", 1.0, 0.5, 0.1879], ["C", 0.1667, 0.8333, 0.1879], ["C", 0.0, 0.0, 0.1879], ["C", 0.1667, 0.3333, 0.1879], ["C", 0.3333, 0.6667, 0.1879], ["C", 0.3333, 0.1667, 0.1879], ["C", 0.5, 0.5, 0.1879], ["C", 0.6667, 0.8333, 0.1879], ["C", 0.5, 1.0, 0.1879], ["C", 0.6667, 0.3333, 0.1879], ["C", 0.8333, 0.6667, 0.1879], ["C", 0.8333, 0.1667, 0.1879], ["Si", 1.0, 0.5, 0.2314], ["Si", 0.1667, 0.8333, 0.2314], ["Si", 0.0, 0.0, 0.2314], ["Si", 0.1667, 0.3333, 0.2314], ["Si", 0.3333, 0.6667, 0.2314], ["Si", 0.3333, 0.1667, 0.2314], ["Si", 0.5, 0.5, 0.2314], ["Si", 0.6667, 0.8333, 0.2314], ["Si", 0.5, 1.0, 0.2314], ["Si", 0.6667, 0.3333, 0.2314], ["Si", 0.8333, 0.6667, 0.2314], ["Si", 0.8333, 0.1667, 0.2314], ["C", 0.1667, 0.6667, 0.2459], ["C", 0.3333, 0.0, 0.2459], ["C", 0.1667, 0.1667, 0.2459], ["C", 0.3333, 0.5, 0.2459], ["C", 0.5, 0.8333, 0.2459], ["C", 0.5, 0.3333, 0.2459], ["C", 0.6667, 0.6667, 0.2459], ["C", 0.8333, 0.0, 0.2459], ["C", 0.6667, 0.1667, 0.2459], ["C", 0.8333, 0.5, 0.2459], ["C", 0.0, 0.8333, 0.2459], ["C", 0.0, 0.3333, 0.2459], ["H", 0.1667, 0.6667, 0.2705], ["H", 0.3333, 0.0, 0.2705], ["H", 0.1667, 0.1667, 0.2705], ["H", 0.3333, 0.5, 0.2705], ["H", 0.5, 0.8333, 0.2705], ["H", 0.5, 0.3333, 0.2705], ["H", 0.6667, 0.6667, 0.2705], ["H", 0.8333, 0.0, 0.2705], ["H", 0.6667, 0.1667, 0.2705], ["H", 0.8333, 0.5, 0.2705], ["H", 0.0, 0.8333, 0.2705], ["H", 0.0, 0.3333, 0.2705], ["O", 0.1581, 0.3329, 0.96], ["Zr", 0.846, 0.4928, 0.6936], ["O", 0.8548, 0.7221, 0.8462], ["O", 0.9958, 0.2137, 0.9007], ["O", 0.4221, 0.9343, 0.781], ["O", 0.2937, 0.2737, 0.8459], ["O", 0.7354, 0.9798, 0.7183], ["Zr", 0.1568, 0.5115, 0.749], ["O", 0.4986, 0.9932, 0.6673], ["O", 0.6575, 0.3984, 0.8546], ["O", 0.8257, 0.6577, 0.6691], ["O", 0.49, 0.9081, 0.8354], ["O", 0.0444, 0.3226, 0.7788], ["O", 0.6606, 0.0295, 0.8904], ["Zr", 0.3301, 0.8168, 0.699], ["O", 0.9956, 0.6933, 0.9033], ["O", 0.7923, 0.192, 0.8435], ["Zr", 0.8079, 0.7842, 0.9346], ["Zr", 0.9628, 0.4148, 0.8139], ["O", 0.6081, 0.7063, 0.7309], ["O", 0.4798, 0.4932, 0.9622], ["O", 0.6851, 0.5712, 0.9117], ["Zr", 0.8213, 0.5663, 0.8774], ["O", 0.9838, 0.9799, 0.6676], ["O", 0.5021, 0.212, 0.7804], ["Hf", 0.8562, 0.0541, 0.8694], ["O", 0.1555, 0.5066, 0.9069], ["O", 0.5071, 0.5385, 0.8428], ["O", 0.6923, 0.8485, 0.8529], ["O", 0.8506, 0.6774, 0.9645], ["O", 0.1796, 0.8455, 0.6683], ["O", 0.4504, 0.6358, 0.8991], ["O", 0.1725, 0.8238, 0.845], ["O", 0.1516, 0.8358, 0.7867], ["Zr", 0.3079, 0.456, 0.866], ["Zr", 0.5715, 0.8673, 0.7523], ["O", 0.4968, 0.9868, 0.7244], ["O", 0.7996, 0.5832, 0.7313], ["O", 0.3433, 0.7071, 0.7369], ["O", 0.9804, 0.5352, 0.8517], ["Hf", 0.642, 0.2073, 0.8753], ["O", 0.5208, 0.3969, 0.7318], ["O", 0.9154, 0.5433, 0.7812], ["O", 0.3439, 0.8473, 0.9003], ["Zr", 0.0377, 0.8854, 0.8218], ["Zr", 0.1389, 0.9851, 0.6962], ["O", 0.1901, 0.0784, 0.7947], ["Zr", 0.9449, 0.3457, 0.9301], ["Zr", 0.4765, 0.5197, 0.7589], ["O", 0.3418, 0.3722, 0.7907], ["Zr", 0.325, 0.528, 0.9359], ["O", 0.3048, 0.6557, 0.853], ["O", 0.2886, 0.4367, 0.7312], ["O", 0.9982, 0.5042, 0.6664], ["O", 0.496, 0.483, 0.6684], ["Zr", 0.6063, 0.0925, 0.8061], ["O", 0.3355, 0.6737, 0.9638], ["O", 0.2024, 0.8768, 0.7282], ["Zr", 0.6778, 0.1216, 0.6974], ["O", 0.7015, 0.0017, 0.7832], ["O", 0.0447, 0.5831, 0.7251], ["O", 0.319, 0.3521, 0.9088], ["O", 0.6554, 0.3524, 0.9626], ["O", 1.0, 0.494, 0.9624], ["O", 0.1164, 0.3708, 0.8386], ["O", 0.9599, 0.8717, 0.7237], ["O", 0.7637, 0.2932, 0.7929], ["O", 0.3164, 0.1584, 0.6684], ["O", 0.8816, 0.7933, 0.7892], ["O", 0.1962, 0.0318, 0.9081], ["Zr", 0.5312, 0.3681, 0.9318], ["O", 0.9016, 0.9442, 0.9025], ["O", 0.3383, 0.1785, 0.96], ["O", 0.4919, 0.0099, 0.9619], ["O", 0.259, 0.1441, 0.7268], ["O", 0.1901, 0.3281, 0.6695], ["Zr", 0.6792, 0.7052, 0.8191], ["O", 0.3321, 0.6834, 0.6677], ["Zr", 0.3357, 0.9881, 0.9326], ["Zr", 0.1411, 0.2398, 0.8078], ["O", 0.6807, 0.323, 0.6679], ["O", 0.1814, 0.5896, 0.7924], ["O", 0.5001, 0.1895, 0.9084], ["O", 0.9934, 0.9915, 0.961], ["O", 0.6779, 0.8192, 0.9608], ["Zr", 0.1136, 0.1348, 0.9257], ["O", 0.6276, 0.5054, 0.7914], ["O", 0.5355, 0.706, 0.7875], ["O", 0.6634, 0.8232, 0.6651], ["O", 0.806, 0.3671, 0.9012], ["Zr", 0.9876, 0.7266, 0.7539], ["O", 0.9907, 0.0493, 0.8352], ["O", 0.4965, 0.1516, 0.8393], ["O", 0.7555, 0.308, 0.7238], ["Hf", 0.3503, 0.3399, 0.6972], ["Zr", 0.4814, 0.3308, 0.8239], ["Zr", 0.7047, 0.3994, 0.7617], ["O", 0.8257, 0.1583, 0.6663], ["Zr", 0.7672, 0.8126, 0.7009], ["O", 0.844, 0.1875, 0.9608], ["Zr", 0.1504, 0.6782, 0.8831], ["Zr", 0.3087, 0.0418, 0.7633], ["O", 0.1838, 0.8556, 0.9622], ["Zr", 0.2913, 0.7814, 0.8144], ["Zr", 0.5059, 0.8252, 0.8758]]}, "definitions": "The barrier for holes is the channel's valence edge less the insulator's, and that for electrons is the insulator's conduction edge less the channel's. By our own rule, the glass's valence edge passes over one filled level for every 20 anions, which in oxides usually puts it 0.2 to 0.7 eV under the highest, and with nitrogen can put it further. Its conduction edge passes over up to as many empty levels that are spread over fewer than ten atoms.", "run_times": ["r²SCAN and HSE06 on the channel's crystal (8 atoms): 8 s on 16 vCPUs (Intel Xeon).", "melt, quench and vibrations of the glass with PET-MAD, 6 runs (99 atoms): 2,124 to 2,845 s each on 4 vCPUs (AMD EPYC).", "r²SCAN relaxation of the glass in the DFT code, 6 runs (99 atoms): 138 to 307 s each on 16 vCPUs (AMD EPYC).", "levels of the glass in the DFT code, once with HSE06 and twice with dielectric-dependent PBE0, 6 runs (99 atoms): 221 to 571 s each on 16 vCPUs (AMD EPYC, Intel Xeon).", "melt and quench of the insulator on the channel with PET-MAD, 10 runs (273 atoms): 1,238 to 2,720 s each on 16 vCPUs (AMD EPYC).", "r²SCAN relaxation of the stack in the DFT code, 10 runs (369 atoms): 180 to 491 s each on 16 vCPUs (AMD EPYC)."]}